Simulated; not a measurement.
{"formula": "MgSiO3", "space_group": "R-3", "property": "relaxed structure and formation energy", "method": {"name": "r²SCAN", "program": "dft", "known_error": "On oxides and halides in our tests, it missed measured formation enthalpies by 0.07 eV per atom and volumes by 1% on average. Its competing phases and elements may have used any of our builds. Put on one zero, their energies agreed within 0.13 meV per atom in nine of ten, but about one magnetic run in fifty ended in another state."}, "notes": ["A learned potential took the relaxation's first steps, and DFT finished it. No distortion of lower symmetry was looked for, except any that an order of spins or orbitals brings, so the crystal may be unstable against one.", "The hull is built from a list of measured and predicted phases of these elements, in the same method. Most of those were relaxed by a learned potential and then loosely by DFT, which in a few left the potential's cell as it was.", "The formation energy is relative to hcp Mg, diamond Si and O₂ molecules.", "The gap in r²SCAN is typically 20 to 30% too narrow, by our tests."], "caution": "Some of these results are doubtful; see the notes after them.", "structure": {"cell": {"a": 4.731, "c": 13.562}, "sites": [["Mg", "6c", 0, 0, 0.1404], ["Si", "6c", 0, 0, 0.3422], ["O", "18f", 0.0113, 0.3807, 0.9264]], "relaxed_in": "r²SCAN", "before_relaxation": {"source": "a calculated one from the Materials Project", "space_group": "R-3", "cell": {"a": 4.787, "c": 13.729}, "sites": [["Mg", "6c", 0, 0, 0.1396], ["Si", "6c", 0, 0, 0.3421], ["O", "18f", 0.0114, 0.3815, 0.9265]]}}, "values": {"formation_energy_eV_per_atom": -2.96, "energy_above_hull_meV_per_atom": 109, "cohesive_energy_eV_per_atom": 5.94, "band_gap_eV": 7.1, "gap_is_direct": false, "least_direct_gap_eV": 7.21, "density_g_per_cm3": 3.8, "volume_Å3_per_atom": 8.76, "magnetic_order": "none", "dimensions_of_bonding": 3, "is_polar": false, "nearest_neighbours_Å": {"Si–O": 1.76, "Mg–O": 1.99}, "neighbours": {"Mg": "6 O (3 at 1.99 and 3 at 2.17 Å) [MgO₆ octahedron, angles 70 to 101°]", "Si": "6 O (3 at 1.76 and 3 at 1.83 Å) [SiO₆ octahedron, angles 81 to 97°]", "O": "2 Si at 1.76 and 1.83 Å and 2 Mg at 1.99 and 2.17 Å"}, "shortest_distances_of_other_pairs_Å": {"Mg–Si": 2.74, "Si–Si": 2.74, "Mg–Mg": 2.82}, "lowest_mixture_of_other_formulas": [{"formula": "Mg2SiO4", "space_group": "Pnma", "share_of_atoms": 0.7, "formation_energy_eV_per_atom": -3.079, "structure_is_from": "the Materials Project"}, {"formula": "SiO2", "space_group": "P3_221", "share_of_atoms": 0.3, "formation_energy_eV_per_atom": -3.021, "structure_is_from": "the Materials Project"}], "energy_above_that_mixture_meV_per_atom": 102}, "measured": ["Measured on MgSiO3 (enstatite, Pbca): band gap 8.8 eV (300 K, normal-incidence specular reflectance).", "Measured: density 3.8 g/cm³ (ilmenite, 298 K).", "Measured: density 3.81 g/cm³ (ilmenite type, from unit cell).", "Measured: formation enthalpy -3.128 eV/atom (akimotoite, 298 K).", "Measured: formation enthalpy -1486.6 kJ/mol, or -3.0815 eV/atom (ilmenite, 298 K).", "Measured: formation enthalpy -1490 kJ/mol (ilmenite, 298 K).", "Measured: volume 8.75 Å³/atom (diffraction)."], "notes_on_the_results": {"notes": ["Through its 6 O, Mg shares a face with 1 Si, edges with 3 Mg, and corners with 9 Si. Through its 6 O, Si shares a face with 1 Mg, edges with 3 Si, and corners with 9 Mg.", "The crystal lies 109 meV per atom above another structure of this formula, a measured one (COD 1548551) in space group P2_1/c. That structure has a formation energy of −3.069 eV per atom and 10.4 Å³ per atom, and is listed with 40 atoms in its primitive cell. On its own mesh of k-points, that structure's gap is 5.7 eV in r²SCAN.", "No moments survive from a start with parallel spins.", "The band gap is indirect, from a point near k = (0.08, 0.18, 0.07) to Γ. The least direct gap lies at Γ. Here k is in the reciprocal axes of the conventional cell."]}, "run_times": {"relaxation_and_ground_state": ["r²SCAN single point, 2 runs (10 atoms): 4 s (100 k-points, spin-polarised) and 6 s (448 k-points) on 4 vCPUs (Intel Xeon).", "r²SCAN relaxation (10 atoms, 100 k-points, 5 steps): 5 s on 4 vCPUs (Intel Xeon).", "r²SCAN single point with band energies, 3 runs (10 atoms, 100 k-points): from 6 s (bands at 42 k-points) to 9 s (bands at 139 k-points) on 4 vCPUs (AMD EPYC), summing to 21 s.", "Together these used 2.4 vCPU-minutes."]}}